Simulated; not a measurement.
{"formula": "Zr3Rh2Ag", "space_group": "P4/mmm", "property": "Bader charges", "method": {"name": "r²SCAN, with Bader's analysis of the density", "program": "our DFT code", "known_error": "In our tests on over 100 crystals, our DFT code's and VASP's mean charges of an element differed by 0.01 e in the median, and by about 0.3 e at most, in perchlorates, where our DFT code's match a calculation with all the electrons."}, "notes": ["Sites are numbered by element in the order of the structure's list, and are given only where an element's atoms differ by 0.05 e or more.", "A Bader charge is not an oxidation state: in a salt it's usually smaller, and in an alloy it also counts how the atoms share the space.", "Our own script averages the atoms' charges, and gives any maximum of the density on a bond between two like atoms of a non-metal or metalloid to those atoms.", "Electrons between the atoms, as in an electride, count as an atom's unless the density has a maximum there."], "structure": {"cell": {"a": 3.31, "c": 10.125}, "sites": [["Zr", "1a", 0, 0, 0], ["Zr", "2g", 0, 0, 0.3165], ["Rh", "2h", 0.5, 0.5, 0.1591], ["Ag", "1d", 0.5, 0.5, 0.5]], "relaxed_in": "r²SCAN", "starting_structure": "a calculated one from the Alexandria database"}, "values": {"mean_charges_e": {"Zr": 1.5, "Rh": -1.66, "Ag": -1.2}, "charges_of_unlike_sites_e": {"Zr1": 1.56, "Zr2": 1.48}, "mean_basin_volumes_Å3": {"Zr": 14.4, "Rh": 22.2, "Ag": 23.2}}, "ground_state": {"method": "r²SCAN", "program": "our DFT code", "energy_above_hull_meV_per_atom": 97, "magnetic_order": "none"}, "run_times": {"this_property": ["Our DFT code, r²SCAN single point with Bader charges (6 atoms, 768 k-points): 15 s on 4 vCPUs (AMD EPYC)."]}}